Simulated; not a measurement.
{"material": "Fm-3m LuS(100) on Pnma Ni₃B(011)", "family": "joints between two conductors", "design": {"substrate": "Ni3B", "film": "LuS", "fit": 1}, "method": "One abrupt interface between two stoichiometric slabs in vacuum, at 0 K, with the film strained to the substrate. Indices are on the axes of each space group's standard setting. Each crystal was relaxed beforehand in r²SCAN+rVV10 in VASP. The learned potential PET-MAD ranked its faces and endings, and with D3 chose the arrangement, and but for magnetic metals and some other magnets set the film's thinning and inner displacements and each slab's far face, which DFT holds as they are. r²SCAN+rVV10 in our DFT code (PAW, 480 eV, dipole correction) relaxed up to 6 Å on each side of the interface, and the same atoms of each slab alone, for up to three pairs of endings. The values are those of the pair with the highest work of separation less the cost of its two cuts, which is the potential's less what the bare slabs gain in DFT.", "check_against_measurements": {"summary": "The works were compared with published values for 30 pairs. The 6 pairs of solid elements, whose values rest on estimated surface energies, were 0.27 J/m² off (root mean square), but the 24 of a metal on a carbide, nitride or boride, mostly measured as liquid drops and then raised by 28% (the median by which the solid metals' calculated surface energies exceed their liquids' measured surface tensions), were 1.3 J/m² too high on average, and their differences hardly beat predicting none (1.15 against 1.26 J/m²). The work functions of 41 faces, nearly all of elements, were 0.31 eV off, and 0.11 eV too low on average. Works between other compounds, and the distance, are unchecked. About a fifth of the library was added after this comparison: most of its magnets, ordered alloys and semimetals, every crystal of over 24 atoms, and those with Pr, Nd or a noble gas.", "properties": {"work of separation": {"bar": "missed, with an error in a change of 1.18 J/m², against a bar of 0.45 and 1.44 for predicting no change", "least_change_taken_as_resolved": "1.45 J/m²"}, "contact potential": {"bar": "missed, with an error in a change of 0.41 eV, against a bar of 0.30 and 0.82 for predicting no change", "least_change_taken_as_resolved": "0.45 eV"}}}, "known_limit": "Where our DFT code holds a lanthanide's 4f shell in the core, it uses pslibrary's PAW files with an added f projector. That projector was set by agreement with VASP, so a repeat in VASP isn't wholly independent.", "warnings": ["The 4f electrons of Lu are held in the core, as for a trivalent atom, by pslibrary's PAW files with an added f projector that was set by agreement with VASP.", "Nothing tests how far the two crystals would react in time, or whether this interface could be grown. Other faces, endings or oxygen contents can give very different values."], "caution": "Some of these results are doubtful; see the notes after them.", "substrate": {"formula": "Ni3B", "space_group": "Pnma", "lattice_lengths_A": [5.139, 6.54, 4.328], "face": "(011)", "cells_in_the_ending": 1, "outer_planes_before_relaxing": "Ni₂, Ni₂ at 0.3 Å, B₂ at 0.7 Å, Ni₂ at 1.0 Å", "on_the_relaxed_bare_face": "each element's outermost atom lies at a depth of 0.0 Å for Ni and 0.5 Å for B", "bare_work_function_eV": 4.89}, "film": {"formula": "LuS", "space_group": "Fm-3m", "lattice_lengths_A": [5.339, 5.339, 5.339], "face": "(100)", "cells_in_the_ending": 1, "outer_planes_before_relaxing": "LuS, LuS at 2.7 Å", "on_the_relaxed_bare_face": "each element's outermost atom lies at a depth of 0.0 Å for S and 0.4 Å for Lu", "note": "The lattice lengths are the unstrained crystal's, and the bare levels the strained film's.", "bare_work_function_eV": 2.54}, "fit": "6 cells of LuS(100) on 2 of Ni₃B(011), with [001] along [100], in 80.6 Å² and 188 atoms; the film is strained by −2.1% and −3.8% in the plane and +0.4% along its normal", "values": {"work_of_separation_J_per_m2": 2.92, "shortest_distance_across_A": 2.41, "contact_potential_eV": -2.35}, "standard_errors": {}, "definitions": {"work_of_separation_J_per_m2": "The energy to part the interface into two relaxed slabs, with the film still strained.", "shortest_distance_across_A": "The shortest distance between an atom of the substrate and one of the film.", "contact_potential_eV": "The film's work function less the substrate's, on the bare faces that join."}, "search": ["the learned potential PET-MAD, with D3's dispersion, relaxed 30 placings of 3 pairs of endings, and has a work of separation of 2.88 J/m² for this one", "Ni₃B ends, before relaxing and in one cell of its face, in Ni₂, Ni₂ at 0.3 Å, B₂ at 0.7 Å, Ni₂ at 1.0 Å", "LuS ends, before relaxing and in one cell of its face, in LuS, LuS at 2.7 Å"], "other_endings": ["in the same DFT with Ni₃B ending in Ni, Ni at 0.9 Å, Ni₂ at 1.2 Å, B₂ at 1.6 Å (the cut goes through a plane of Ni₂, and leaves it partly filled, with Ni), which ranks 0.26 J/m² behind: contact potential −2.05 eV and work of separation 2.93 J/m², with a bare work function of 4.59 eV for Ni₃B and S–Ni nearest across (its joined cell's furthest atom, of Lu, moved 2.25 Å; less sure, for a rearranged joined cell and the start of a reaction or of mixing)", "in the same DFT with Ni₃B ending in Ni₂, B₂ at 0.3 Å, Ni₂ at 0.7 Å, Ni₂ at 1.4 Å, which ranks 0.26 J/m² behind: contact potential −2.03 eV and work of separation 2.92 J/m², with a bare work function of 4.56 eV for Ni₃B and S–Ni nearest across (its joined cell's furthest atom, of Ni, moved 1.67 Å; less sure, for a rearranged joined cell)"], "bonding": "shortest distance across 2.41 Å (Lu–Ni, the film's atom first); contacts within 1.17 times their covalent radii and 0.7 Å of both atoms' shortest: Lu–Ni 22.3 per nm² at 2.41–3.12 Å, S–Ni 2.5 per nm² at 2.47–2.48 Å, Lu–B 5.0 per nm² at 2.48–3.15 Å", "structure": {"cell_A": [[5.139, 0.0, 0.0], [0.0, 15.684, 0.0], [0.0, 0.0, 40.32]], "symbols": "Ni Ni Ni Ni B B Ni Ni Ni Ni B B Ni Ni Ni Ni Ni Ni Ni Ni B B Ni Ni Ni Ni B B Ni Ni Ni Ni Ni Ni Ni Ni B B Ni Ni Ni Ni B B Ni Ni Ni Ni Ni Ni Ni Ni B B Ni Ni Ni Ni B B Ni Ni Ni Ni Ni Ni Ni Ni B B Ni Ni Ni Ni B B Ni Ni Ni Ni Ni Ni Ni Ni B B Ni Ni Ni Ni B B Ni Ni Ni Ni Ni Ni Ni Ni B B Ni Ni Ni Ni B B Ni Ni Ni Ni Ni Ni Ni Ni B B Ni Ni Ni Ni B B Ni Ni Ni Ni Lu S Lu S Lu S Lu S Lu S Lu S Lu S Lu S Lu S Lu S Lu S Lu S Lu S Lu S Lu S Lu S Lu S Lu S Lu S Lu S Lu S Lu S Lu S Lu S Lu S Lu S Lu S Lu S Lu S Lu S", "substrate_atoms": 128, "positions_from_the_learned_potential_A": [[0.06, 1.82, 6.81], [2.51, 5.74, 6.81], [4.34, 7.35, 6.96], [3.36, 3.43, 6.96], [1.93, 2.11, 7.26], [0.63, 6.03, 7.26], [1.58, 7.86, 7.5], [0.99, 3.94, 7.5], [3.42, 1.35, 8.29], [4.29, 5.27, 8.29], [3.16, 7.02, 8.52], [4.55, 3.1, 8.52], [0.94, 1.86, 9.0], [1.63, 5.78, 9.0], [4.98, 7.48, 9.33], [2.73, 3.56, 9.33], [0.15, 4.09, 10.17], [2.42, 0.17, 10.17], [4.19, 1.9, 10.51], [3.52, 5.82, 10.52], [1.97, 4.58, 10.86], [0.6, 0.66, 10.86], [1.65, 2.36, 11.22], [0.92, 6.28, 11.22], [3.5, 3.77, 11.88], [4.21, 7.69, 11.88], [3.17, 1.56, 12.22], [4.53, 5.48, 12.22], [0.93, 4.23, 12.56], [1.64, 0.31, 12.56], [5.0, 2.01, 12.91], [2.71, 5.93, 12.91], [0.14, 6.51, 13.78], [2.43, 2.58, 13.78], [4.21, 4.29, 14.13], [3.5, 0.37, 14.13], [1.96, 6.96, 14.47], [0.6, 3.04, 14.47], [1.64, 4.75, 14.81], [0.93, 0.83, 14.81], [3.48, 6.17, 15.46], [4.21, 2.25, 15.46], [3.18, 3.95, 15.83], [4.54, 15.67, 15.79], [0.92, 6.63, 16.19], [1.65, 2.71, 16.19], [4.98, 4.45, 16.51], [2.74, 0.5, 16.51], [0.18, 1.05, 17.26], [2.36, 4.94, 17.37], [4.11, 6.64, 17.66], [3.57, 2.75, 17.69], [2.01, 1.53, 18.07], [0.52, 5.43, 18.17], [1.72, 7.16, 18.4], [0.76, 3.28, 18.39], [3.54, 0.68, 19.24], [4.11, 4.62, 19.36], [3.16, 6.45, 19.52], [4.46, 2.55, 19.57], [0.74, 1.18, 19.59], [1.72, 5.11, 19.78], [5.06, 6.81, 19.81], [2.52, 2.78, 19.82], [0.06, 9.66, 6.81], [2.51, 13.58, 6.81], [4.34, 15.19, 6.96], [3.36, 11.27, 6.96], [1.93, 9.95, 7.26], [0.63, 13.87, 7.26], [1.58, 0.01, 7.5], [0.99, 11.78, 7.5], [3.42, 9.19, 8.29], [4.29, 13.11, 8.29], [3.16, 14.86, 8.52], [4.55, 10.94, 8.52], [0.94, 9.7, 9.0], [1.63, 13.62, 9.0], [4.98, 15.33, 9.33], [2.73, 11.4, 9.33], [0.15, 11.93, 10.17], [2.42, 8.01, 10.17], [4.19, 9.74, 10.51], [3.52, 13.66, 10.52], [1.97, 12.42, 10.86], [0.6, 8.5, 10.86], [1.65, 10.2, 11.22], [0.92, 14.12, 11.22], [3.5, 11.61, 11.88], [4.21, 15.53, 11.88], [3.17, 9.4, 12.22], [4.53, 13.32, 12.22], [0.93, 12.07, 12.56], [1.64, 8.15, 12.56], [5.0, 9.86, 12.91], [2.71, 13.78, 12.91], [0.14, 14.35, 13.78], [2.43, 10.43, 13.78], [4.21, 12.13, 14.13], [3.5, 8.21, 14.13], [1.96, 14.81, 14.47], [0.6, 10.89, 14.47], [1.64, 12.59, 14.81], [0.93, 8.67, 14.81], [3.51, 14.0, 15.48], [4.22, 10.07, 15.51], [3.17, 11.75, 15.82], [4.52, 7.89, 15.86], [0.96, 14.45, 16.17], [1.61, 10.53, 16.19], [4.99, 12.24, 16.54], [2.7, 8.36, 16.52], [0.11, 8.89, 17.47], [2.46, 12.83, 17.32], [4.29, 14.56, 17.74], [3.44, 10.61, 17.77], [1.94, 9.31, 18.15], [0.65, 13.28, 18.06], [1.69, 15.04, 18.4], [0.97, 11.08, 18.48], [3.48, 8.56, 19.23], [4.26, 12.51, 19.16], [3.28, 14.32, 19.38], [4.57, 10.27, 19.34], [0.92, 9.04, 19.91], [1.85, 12.99, 19.64], [5.13, 14.59, 20.21], [2.8, 10.82, 20.14], [2.99, 3.68, 33.13], [0.42, 3.68, 33.51], [0.42, 3.68, 30.64], [2.98, 3.68, 30.56], [2.99, 3.68, 27.92], [0.42, 3.68, 27.92], [0.42, 3.68, 25.31], [2.98, 3.68, 25.19], [3.01, 3.75, 22.02], [0.43, 3.68, 22.68], [2.99, 8.91, 33.13], [0.42, 8.91, 33.51], [0.42, 8.91, 30.64], [2.98, 8.91, 30.56], [2.99, 8.91, 27.92], [0.42, 8.91, 27.92], [0.44, 8.92, 25.24], [3.01, 8.92, 25.17], [3.14, 8.79, 21.81], [0.54, 8.95, 22.51], [0.42, 6.3, 33.13], [2.99, 6.3, 33.51], [2.99, 6.3, 30.64], [0.42, 6.3, 30.56], [0.42, 6.3, 27.92], [2.99, 6.3, 27.92], [3.01, 6.3, 25.33], [0.44, 6.31, 25.18], [0.52, 6.26, 22.13], [3.07, 6.32, 22.74], [2.99, 14.14, 33.13], [0.42, 14.14, 33.51], [0.42, 14.14, 30.64], [2.98, 14.14, 30.56], [2.99, 14.14, 27.92], [0.42, 14.14, 27.92], [0.39, 14.14, 25.24], [2.96, 14.13, 25.14], [2.87, 14.15, 21.86], [0.31, 14.12, 22.48], [0.42, 11.52, 33.13], [2.99, 11.52, 33.51], [2.99, 11.52, 30.64], [0.42, 11.52, 30.56], [0.42, 11.53, 27.92], [2.99, 11.53, 27.92], [2.98, 11.52, 25.2], [0.41, 11.53, 25.18], [0.4, 11.54, 21.43], [2.98, 11.47, 22.42], [0.42, 1.07, 33.13], [2.99, 1.07, 33.51], [2.99, 1.07, 30.64], [0.42, 1.07, 30.56], [0.42, 1.07, 27.92], [2.99, 1.07, 27.92], [2.96, 1.06, 25.29], [0.39, 1.06, 25.17], [0.32, 1.11, 22.04], [2.9, 1.06, 22.65]], "relaxed_positions_A": [[0.06, 1.82, 6.81], [2.51, 5.74, 6.81], [4.34, 7.35, 6.96], [3.36, 3.43, 6.96], [1.93, 2.11, 7.26], [0.63, 6.03, 7.26], [1.58, 7.86, 7.5], [0.99, 3.94, 7.5], [3.42, 1.35, 8.29], [4.29, 5.27, 8.29], [3.16, 7.02, 8.52], [4.55, 3.1, 8.52], [0.94, 1.86, 9.0], [1.63, 5.78, 9.0], [4.98, 7.48, 9.33], [2.73, 3.56, 9.33], [0.15, 4.09, 10.17], [2.42, 0.17, 10.17], [4.19, 1.9, 10.51], [3.52, 5.82, 10.52], [1.97, 4.58, 10.86], [0.6, 0.66, 10.86], [1.65, 2.36, 11.22], [0.92, 6.28, 11.22], [3.5, 3.77, 11.88], [4.21, 7.69, 11.88], [3.17, 1.56, 12.22], [4.53, 5.48, 12.22], [0.93, 4.23, 12.56], [1.64, 0.31, 12.56], [5.0, 2.01, 12.91], [2.71, 5.93, 12.91], [0.14, 6.51, 13.78], [2.43, 2.58, 13.78], [4.21, 4.29, 14.13], [3.5, 0.37, 14.13], [1.96, 6.96, 14.47], [0.6, 3.04, 14.47], [1.64, 4.75, 14.81], [0.93, 0.83, 14.81], [3.48, 6.17, 15.46], [4.22, 2.26, 15.45], [3.17, 3.95, 15.83], [4.55, 15.68, 15.8], [0.93, 6.63, 16.18], [1.64, 2.71, 16.18], [4.98, 4.45, 16.52], [2.74, 0.5, 16.52], [0.17, 1.06, 17.28], [2.38, 4.96, 17.38], [4.15, 6.64, 17.68], [3.55, 2.75, 17.7], [2.0, 1.53, 18.08], [0.54, 5.41, 18.18], [1.69, 7.15, 18.42], [0.78, 3.26, 18.39], [3.54, 0.67, 19.27], [4.11, 4.6, 19.32], [3.16, 6.42, 19.5], [4.46, 2.54, 19.56], [0.75, 1.16, 19.62], [1.73, 5.09, 19.8], [5.05, 6.78, 19.87], [2.53, 2.78, 19.85], [0.06, 9.66, 6.81], [2.51, 13.58, 6.81], [4.34, 15.19, 6.96], [3.36, 11.27, 6.96], [1.93, 9.95, 7.26], [0.63, 13.87, 7.26], [1.58, 0.01, 7.5], [0.99, 11.78, 7.5], [3.42, 9.19, 8.29], [4.29, 13.11, 8.29], [3.16, 14.86, 8.52], [4.55, 10.94, 8.52], [0.94, 9.7, 9.0], [1.63, 13.62, 9.0], [4.98, 15.33, 9.33], [2.73, 11.4, 9.33], [0.15, 11.93, 10.17], [2.42, 8.01, 10.17], [4.19, 9.74, 10.51], [3.52, 13.66, 10.52], [1.97, 12.42, 10.86], [0.6, 8.5, 10.86], [1.65, 10.2, 11.22], [0.92, 14.12, 11.22], [3.5, 11.61, 11.88], [4.21, 15.53, 11.88], [3.17, 9.4, 12.22], [4.53, 13.32, 12.22], [0.93, 12.07, 12.56], [1.64, 8.15, 12.56], [5.0, 9.86, 12.91], [2.71, 13.78, 12.91], [0.14, 14.35, 13.78], [2.43, 10.43, 13.78], [4.21, 12.13, 14.13], [3.5, 8.21, 14.13], [1.96, 14.81, 14.47], [0.6, 10.89, 14.47], [1.64, 12.59, 14.81], [0.93, 8.67, 14.81], [3.5, 14.01, 15.48], [4.22, 10.08, 15.51], [3.17, 11.76, 15.82], [4.53, 7.88, 15.85], [0.96, 14.46, 16.17], [1.61, 10.54, 16.18], [5.0, 12.25, 16.54], [2.7, 8.35, 16.54], [0.11, 8.91, 17.45], [2.46, 12.83, 17.32], [4.3, 14.56, 17.74], [3.43, 10.61, 17.76], [1.93, 9.31, 18.16], [0.64, 13.28, 18.08], [1.7, 15.03, 18.41], [0.95, 11.08, 18.48], [3.49, 8.54, 19.2], [4.24, 12.48, 19.16], [3.29, 14.29, 19.38], [4.54, 10.27, 19.36], [0.86, 9.01, 19.89], [1.84, 12.97, 19.66], [5.14, 14.55, 20.19], [2.76, 10.78, 20.13], [2.97, 3.65, 33.26], [0.4, 3.65, 33.64], [0.4, 3.65, 30.77], [2.97, 3.65, 30.69], [2.97, 3.65, 28.05], [0.4, 3.65, 28.05], [0.39, 3.65, 25.4], [2.96, 3.65, 25.31], [2.95, 3.7, 22.03], [0.37, 3.64, 22.78], [2.97, 8.88, 33.26], [0.4, 8.88, 33.64], [0.4, 8.88, 30.77], [2.97, 8.88, 30.69], [2.97, 8.88, 28.05], [0.4, 8.88, 28.05], [0.42, 8.89, 25.32], [2.99, 8.88, 25.31], [3.15, 8.72, 21.72], [0.53, 8.93, 22.63], [0.4, 6.26, 33.26], [2.97, 6.26, 33.64], [2.97, 6.26, 30.77], [0.4, 6.26, 30.69], [0.4, 6.26, 28.05], [2.97, 6.26, 28.05], [2.98, 6.27, 25.42], [0.41, 6.27, 25.3], [0.47, 6.24, 22.15], [3.03, 6.28, 22.82], [2.97, 14.1, 33.26], [0.4, 14.1, 33.64], [0.4, 14.1, 30.77], [2.97, 14.1, 30.69], [2.97, 14.11, 28.05], [0.4, 14.11, 28.05], [0.37, 14.1, 25.31], [2.94, 14.09, 25.28], [2.86, 14.1, 21.81], [0.3, 14.09, 22.6], [0.4, 11.49, 33.26], [2.97, 11.49, 33.64], [2.97, 11.49, 30.77], [0.4, 11.49, 30.69], [0.4, 11.49, 28.05], [2.97, 11.49, 28.05], [2.97, 11.48, 25.25], [0.4, 11.5, 25.31], [0.36, 11.53, 21.42], [2.97, 11.43, 22.52], [0.4, 1.03, 33.26], [2.97, 1.03, 33.64], [2.97, 1.03, 30.77], [0.4, 1.03, 30.69], [0.4, 1.04, 28.05], [2.97, 1.04, 28.05], [2.94, 1.03, 25.38], [0.37, 1.03, 25.3], [0.29, 1.07, 22.0], [2.87, 1.01, 22.76]], "largest_force_eV_per_A": 0.036}, "notes_on_the_results": {"warnings": ["The joined cell has rearranged, moving an atom of Lu in LuS by 1.3 Å, and another search could end elsewhere."]}, "run_times": ["structure search with the learned potential PET-MAD and D3 (188 atoms): 283 s on 16 vCPUs (Intel Xeon).", "r²SCAN+rVV10 relaxation of a slab in our DFT code, 5 runs (60 to 188 atoms): 267 to 22,670 s each on 16 vCPUs (AMD EPYC).", "r²SCAN+rVV10 single point of a slab in our DFT code, 4 runs (60 to 188 atoms): 72 to 10,120 s each on 16 vCPUs (AMD EPYC, Intel Xeon).", "r²SCAN+rVV10 relaxation of a slab in our DFT code, 3 runs (128 atoms): 212 to 228 s each on 16 vCPUs (AMD EPYC).", "r²SCAN+rVV10 single point of a slab in our DFT code, 3 runs (128 atoms): 141 to 248 s each on 16 vCPUs (AMD EPYC)."]}